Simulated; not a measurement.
{"property": "formation energy and charge levels of a defect in a 2D semiconductor or insulator", "host": "monolayer InSe (GaSe type)", "formula": "InSe", "defect": "Mg on a site of In beside a vacancy on a site of Se", "symbol": "Mg_In–v_Se", "series": ["Atoms on a site of In, beside a vacancy on a site of Se, in monolayer InSe, with what is put in changing", "Monolayers with Mg on the site of a cation beside a vacancy on the site of an anion, with the host changing"], "method": "Plane-wave PAW DFT in our DFT code, on a free-standing monolayer that repeats only in its plane, with no symmetry and no vibrations. r²SCAN+rVV10 made 68 rough relaxations in a cell of 36 sites at one k-point, from different sites, remade bonds, random moves and net spins, and from the lowest neutral shapes among 120 relaxations in a learned potential. The search had no starts from the learned potential PET-MAD. In 3,051 other cases its starts gave a neutral form over 0.1 eV (4% of a typical gap) below the other first starts' in 1.0%, and such a form of another defect in 2.4%. That test covered only neutral states. r²SCAN+rVV10 relaxed the lowest few at each charge in the main cell of 144 sites at Γ, and HSE06, which has no dispersion here, relaxed the lowest few of those, and each charge's shape at the next. r²SCAN+rVV10 also tried HSE06's lowest. rev-vdW-DF2 relaxed only r²SCAN+rVV10's lowest, or failing that HSE06's. Each of these three functionals has its own lattice, which is held. Forces were brought under 0.025 eV/Å. The charges from −2 to +2 were tried. The screened hybrid is a single point on HSE06's structure. It is r²SCAN with a share of exact exchange that follows the sheet's calculated screening, from 14% at short range to 100% at long range. Spin–orbit coupling is only in the values that name it, which are single points with any moment along the normal. Each listed charge's lowest state in the main cell was tested by our DFT code's search for lower electronic states. A charged cell is corrected to a lone defect by our own form of the dielectric-slab correction (after Komsa and others, Phys. Rev. X 4, 031044), with r²SCAN+rVV10's static polarisabilities and the far atoms' potentials.", "lab_check_and_known_error": "This kind missed its lab check for levels, sites and ionisation energies, and passed it for the type of doping. The levels were measured by tunnelling in Mo and W dichalcogenides on substrates, while these sheets are free, and are themselves uncertain by 0.1 to 0.35 eV. With spin–orbit shifts added, HSE06's one-electron levels missed 21 measured depths by 0.30 eV on average (14% of the gap, against a mark of 10%), mostly by being shallower, and ordered 87% of clearly different pairs rightly. Its charge transition levels missed 12 by 0.29 eV (15%), the screened hybrid's by 0.27 (14%), and both ordered only 55% rightly. HSE06 had the measured type of doping in 24 of 26 cases, and the site, shape or spin in 10 of 14, some of them measured on thicker crystals, and two hosts' ionisation energies missed by 3% on average. Before doubtful measurements were set aside those were 25 of 29, 10 of 15 and, for three hosts, 6%. No formation energy was checked against a measurement. In r²SCAN+rVV10, and mostly in Mo and W dichalcogenides, a cell about twice as large moved formation energies and levels by 0.02 eV on average (under 1% of the mean energy or gap), though a shallow carrier's can move by 0.2. In that functional VASP repeated 49 formation energies to 0.02 eV on average (0.7% of their mean size), and 99 levels to under 0.01 eV (0.3% of the gap). In 59 cases from across this kind, a search with three times the starts found an HSE06 state that was over 0.1 eV lower (4% of a typical gap) at 10 of 195 charges, by up to 0.85 eV, though at none in a Mo or W dichalcogenide.", "definitions": "A defect counts as named while its guests stay near their sites and no other atom leaves its own by most of a bond. Other defects of the same atoms, such as swaps, weren't searched in full. Charge transition levels are thermodynamic, between the lowest shapes and spins found at each charge, and include the weakly screened energy of charging a sheet in vacuum. Of the band gaps, only the screened hybrid's and G₀W₀'s have that energy too, so a level just beyond another method's edge (a negative depth) can be inside a free sheet's gap. The screened hybrid's depths can be a few tenths of an eV too large, as its gap is mostly wider than G₀W₀'s and lacks spin–orbit coupling. A substrate or a dielectric would narrow the gap, and make donors and acceptors shallower. A carrier spreads over the cell if its mean weight on the outer half of the atoms is over 60% of that on all. A charge that is only such a carrier isn't counted, and a method that doesn't hold a charge has no value for its levels. A defect that is positive at mid-gap acts as a donor, and one that is negative as an acceptor, while a neutral one may still be a deep trap. There two charges are given where a level lies within 0.1 eV, and a neutral defect's spread carrier counts as given up. The screening length is 2π times the in-plane polarisability. One-electron levels are Kohn–Sham eigenvalues above that method's valence band, aligned by the far atoms with no charge correction. They're among the ten bands on either side of the last filled one, less those that spread over the cell. Without spin or spin–orbit coupling each holds two electrons. HSE06's solid reservoirs have r²SCAN+rVV10's cells, which are scaled to its own minimum unless they hold layers, chains or molecules. In a limit that is rich in one of the host's elements, the monolayer sets the other's, and no further compound is considered. A method in which the monolayer is unstable against its elements has no such limits. Heights count from the bent sheet, and nearest atoms are in Å from the defect's middle, with z along the normal. Moments are Hirshfeld's. A small v is a vacancy.", "notes": ["In HSE06 the level to the charge +2 lies well inside the valence band, and isn't listed.", "In r²SCAN+rVV10 the level to the charge -2 lies well inside the conduction band, and isn't listed."], "host_values": {"lattice_constants_Å": {"HSE06": [4.039], "r²SCAN+rVV10": [4.007], "rev-vdW-DF2": [4.049]}, "bonds_in_HSE06_Å": {"In–Se": [2.65], "In–In": [2.8]}, "band_gap_eV": {"HSE06": 2.27, "screened hybrid": 3.18, "r²SCAN+rVV10": 2.07, "rev-vdW-DF2": 1.46, "r²SCAN+rVV10 with spin–orbit coupling": 2.05, "G₀W₀ from r²SCAN, on HSE06's structure": 3.02}, "valence_band_from_the_vacuum_eV": {"HSE06": -6.43, "screened hybrid": -6.95, "r²SCAN+rVV10": -6.27, "rev-vdW-DF2": -6.16, "r²SCAN+rVV10 with spin–orbit coupling": -6.24}, "static_screening_length_in_r²SCAN+rVV10_Å": 40.1, "carriers_trapped_by_the_perfect_sheet": {"about": "In the same cells and methods, the sheet with no defect was searched for a pair of holes or of electrons that traps itself, from joined atoms and broken bonds, and in HSE06 for a single carrier, from a few distortions. A positive depth means that they are lower trapped than in the band, and a negative one that the state is metastable. No barrier to trapping was calculated, and none of this was checked against a measurement.", "states": [{"carriers": "a hole", "structure_in_HSE06": "No bond is made or broken. The largest moment is 0.09 μB, on Se.", "transition": "(+1/0)", "above_the_valence_band_eV": {"HSE06": -0.24, "screened hybrid": 0.2}}, {"carriers": "two holes", "structure_in_HSE06": "One In lies 1.09 Å outwards from a site of In, with 3 Se at 2.52 Å. One In lies 1.09 Å outwards from a site of In, with 3 Se at 2.52 Å. Those two sites are 2.80 Å apart, one above the other.", "transition": "(+2/0)", "above_the_valence_band_eV": {"HSE06": -0.41, "screened hybrid": -0.05, "r²SCAN+rVV10": -0.74}}]}, "formation_energy_eV_per_formula_unit": {"HSE06": -1.29, "r²SCAN+rVV10": -1.2, "rev-vdW-DF2": -0.89}}, "formation_energy_when_neutral_eV": {"from hcp Mg, solid In (I4/mmm) and solid Se (P3_121)": {"HSE06": 2.3, "r²SCAN+rVV10": 2.26, "rev-vdW-DF2": 1.71}, "on the two limits": "They are lower bounds, since a guest's own compounds with the host's elements may form first, which can raise them by several eV.", "In-rich, with Mg from hcp Mg": {"HSE06": 1.01, "r²SCAN+rVV10": 1.07, "rev-vdW-DF2": 0.82}, "Se-rich, with Mg from hcp Mg": {"HSE06": 1.01, "r²SCAN+rVV10": 1.07, "rev-vdW-DF2": 0.82}}, "energy_to_part_it_into_its_two_neutral_defects_eV": {"HSE06": 0.21, "r²SCAN+rVV10": 0.14, "rev-vdW-DF2": 0.16}, "charge_with_the_Fermi_level_at_mid_gap": {"HSE06": "0 or -1", "screened hybrid": "0 or -1", "r²SCAN+rVV10": "0 or -1", "rev-vdW-DF2": "0"}, "charges_stable_within_the_gap": {"HSE06": [1, 0, -1], "screened hybrid": [1, 0, -1]}, "charge_transition_levels": [{"transition": "(+1/0)", "from_the_vacuum_eV": {"HSE06": -5.53, "screened hybrid": -5.65, "r²SCAN+rVV10": -5.73, "rev-vdW-DF2": -5.72, "r²SCAN+rVV10 with spin–orbit coupling": -5.72}, "above_the_valence_band_eV": {"HSE06": 0.91, "screened hybrid": 1.3, "r²SCAN+rVV10": 0.54, "rev-vdW-DF2": 0.44, "r²SCAN+rVV10 with spin–orbit coupling": 0.52}, "below_the_conduction_band_eV": {"HSE06": 1.36, "screened hybrid": 1.88, "r²SCAN+rVV10": 1.53, "rev-vdW-DF2": 1.02, "r²SCAN+rVV10 with spin–orbit coupling": 1.53}}, {"transition": "(0/-1)", "from_the_vacuum_eV": {"HSE06": -5.2, "screened hybrid": -5.26, "r²SCAN+rVV10": -5.26, "rev-vdW-DF2": -5.28, "r²SCAN+rVV10 with spin–orbit coupling": -5.25}, "above_the_valence_band_eV": {"HSE06": 1.23, "screened hybrid": 1.69, "r²SCAN+rVV10": 1.01, "rev-vdW-DF2": 0.88, "r²SCAN+rVV10 with spin–orbit coupling": 0.99}, "below_the_conduction_band_eV": {"HSE06": 1.04, "screened hybrid": 1.49, "r²SCAN+rVV10": 1.06, "rev-vdW-DF2": 0.59, "r²SCAN+rVV10 with spin–orbit coupling": 1.06}}], "agreement_of_the_methods": "HSE06, r²SCAN+rVV10 and rev-vdW-DF2 agree on the sign of the formation energy from the elements, and span 0.59 eV, or 26% of the largest. HSE06, screened hybrid, r²SCAN+rVV10 and rev-vdW-DF2 agree on its charge at mid-gap, though a level lies close to there. From the vacuum, the 4 functionals' (+1/0) levels span 0.20 eV, or 9% of HSE06's gap. From the vacuum, the 4 functionals' (0/-1) levels span 0.08 eV, or 4% of HSE06's gap.", "states": [{"charge": 1, "method": "HSE06", "net_spin_μB": 0, "structure": "One Mg lies 0.17 Å outwards and 0.48 Å sideways from a site of In, with 2 Se at 2.51 Å and 1 In at 2.81 Å. A site of Se is empty, and around it In–In is 4.88 Å, against 4.04 Å in the perfect sheet. The two sites are 2.64 Å apart.", "Bader_charges_e": ["Mg +1.51"], "one_electron_levels_in_the_gap_eV": {"HSE06": ["1.81: empty, 69% on In, 26% on Se, 5% on Mg"], "r²SCAN+rVV10 with spin–orbit coupling": ["1.37 (×2): empty"]}, "charge_correction_eV": 0.67, "nearest_atoms": ["Mg 0.00 -1.41 1.57", "Se 2.10 -2.12 2.76", "Se -2.10 -2.12 2.76", "In 0.00 -0.92 -1.20", "In 2.44 2.79 1.08", "In -2.44 2.79 1.08", "In 2.05 -4.43 1.45", "In -2.05 -4.43 1.45", "Se -2.01 4.86 2.59", "Se 2.01 4.86 2.59", "Se 4.01 1.42 2.61", "Se -4.01 1.42 2.61", "In 4.02 -0.97 1.38", "In -4.02 -0.96 1.38"]}, {"charge": 0, "method": "HSE06", "net_spin_μB": 1, "structure": "One Mg lies 0.13 Å outwards and 0.28 Å sideways from a site of In, with 2 Se at 2.53 Å and 1 In at 2.82 Å. A site of Se is empty, and around it In–In is 3.56 Å, against 4.04 Å in the perfect sheet. The two sites are 2.64 Å apart.", "largest_moments_μB": ["In 0.22", "In 0.22", "In 0.08", "In 0.07"], "Bader_charges_e": ["Mg +1.50"], "one_electron_levels_in_the_gap_eV": {"HSE06": ["0.04 (×2): up, filled, 66% on Se, 33% on In", "0.58: up, filled, 60% on In, 37% on Se", "0.05 (×2): down, filled, 64% on Se, 32% on In", "1.33: down, empty, 64% on In, 32% on Se"], "r²SCAN+rVV10 with spin–orbit coupling": ["0.04 (×3): filled", "0.07: filled", "0.41: filled", "0.89: empty"]}, "nearest_atoms": ["Mg 0.00 -1.31 1.48", "Se 2.04 -2.20 2.69", "Se -2.04 -2.20 2.68", "In 1.78 2.48 1.20", "In -1.78 2.48 1.19", "In 0.00 -0.98 -1.32", "In 2.02 -4.52 1.40", "In -2.02 -4.52 1.40", "Se 3.82 1.34 2.51", "Se -3.82 1.34 2.51", "Se -1.97 4.75 2.56", "Se 1.97 4.75 2.56", "In 3.97 -1.05 1.35", "In -3.97 -1.05 1.35"]}, {"charge": -1, "method": "HSE06", "net_spin_μB": 0, "structure": "One Mg lies 0.12 Å outwards and 0.14 Å sideways from a site of In, with 2 Se at 2.55 Å and 1 In at 2.83 Å. A site of Se is empty, and around it In–In is 3.05 Å, against 4.04 Å in the perfect sheet. The two sites are 2.64 Å apart. Of the host's atoms, these have drawn together: In–In from 4.04 to 3.05 Å.", "Bader_charges_e": ["Mg +1.50"], "one_electron_levels_in_the_gap_eV": {"HSE06": ["0.12: filled, 66% on Se, 34% on In", "0.16: filled, 59% on Se, 33% on In, 9% on Mg", "0.66: filled, 57% on In, 40% on Se"], "r²SCAN+rVV10 with spin–orbit coupling": ["0.13 (×2): filled", "0.19 (×2): filled", "0.58 (×2): filled"]}, "charge_correction_eV": 0.67, "nearest_atoms": ["Mg 0.00 -1.23 1.49", "In -1.53 2.29 1.34", "In 1.53 2.29 1.34", "Se 2.01 -2.26 2.68", "Se -2.01 -2.26 2.68", "In 0.00 -0.98 -1.33", "Se 3.76 1.26 2.54", "Se -3.76 1.26 2.54", "In 2.01 -4.56 1.40", "In -2.00 -4.56 1.39", "Se -1.95 4.66 2.57", "Se 1.95 4.67 2.57", "In 3.95 -1.09 1.35", "In -3.95 -1.09 1.35"]}], "lowest_neutral_shapes_of_the_search": [{"method": "r²SCAN+rVV10, roughly, in the small cell", "above_the_lowest_eV": 0.0, "net_spin_μB": 1, "structure": "One Mg lies 0.18 Å outwards and 0.27 Å sideways from a site of In, with 2 Se at 2.53 Å and 1 In at 2.80 Å. A site of Se is empty, and around it In–In is 3.47 Å, against 4.01 Å in the perfect sheet. The two sites are 2.64 Å apart."}, {"method": "r²SCAN+rVV10, roughly, in the small cell", "above_the_lowest_eV": 0.91, "net_spin_μB": 1, "structure": "One Mg lies 0.82 Å outwards and 0.67 Å sideways from a site of In, with 2 Se at 2.55 and 2.58 Å and 2 In at 3.02 and 3.21 Å. From it, that site's other neighbours are 1 In at 4.54 Å. A site of Se is empty, and around it In–In is 3.44 Å, against 4.01 Å in the perfect sheet. The two sites are 2.64 Å apart."}], "run_times": ["r²SCAN+rVV10 single point in our DFT code (36 atoms): 12 s on 4 vCPUs (AMD EPYC).", "r²SCAN+rVV10 rough relaxations of the search, up to eight in turn, in our DFT code, 15 runs (35 atoms): 62 to 1,275 s each on 4 vCPUs (AMD EPYC 9755).", "relaxations with a learned potential, and not DFT (35 atoms): 2 s on one shared H100.", "r²SCAN+rVV10 single point in our DFT code, 6 runs (143 to 144 atoms): 79 to 349 s each on 16 vCPUs (AMD EPYC, AMD EPYC 9755, Intel Xeon 6975P-C).", "r²SCAN+rVV10 relaxation in our DFT code, 7 runs (143 atoms): 221 to 1,023 s each on 16 vCPUs (AMD EPYC 9755, Intel Xeon 6975P-C, Intel Xeon Platinum 8488C).", "HSE06 single point in our DFT code (144 atoms): 15 s on one H200.", "HSE06 relaxation in our DFT code, 11 runs (143 atoms): 17 to 48 s each on one H100.", "HSE06 search for a lower electronic state in our DFT code, 4 runs (143 atoms): 48 to 66 s each on one H100.", "r²SCAN+rVV10 search for a lower electronic state in our DFT code, 3 runs (143 atoms): 493 to 866 s each on 16 vCPUs (AMD EPYC 9755, Intel Xeon 6975P-C).", "screened hybrid single point in our DFT code (144 atoms): 53 s on one H200.", "screened hybrid single point with a search for a lower electronic state in our DFT code, 4 runs (143 atoms): 73 to 164 s each on one H100.", "rev-vdW-DF2 single point in our DFT code (144 atoms): 48 s on 16 vCPUs (AMD EPYC).", "rev-vdW-DF2 relaxation with a search for a lower electronic state in our DFT code, 4 runs (143 atoms): 216 to 804 s each on 16 vCPUs (AMD EPYC 9755, Intel Xeon 6975P-C).", "r²SCAN+rVV10 spin–orbit single point in our DFT code (144 atoms): 18 s on one H200.", "r²SCAN+rVV10 spin–orbit single point with a search for a lower electronic state in our DFT code, 4 runs (143 atoms): 18 to 63 s each on one H100.", "r²SCAN+rVV10 search for a lower electronic state in our DFT code, in which at least one calculation stopped for want of memory (143 atoms): 336 s on 16 vCPUs (AMD EPYC 9755).", "r²SCAN+rVV10 search for a lower electronic state in our DFT code (143 atoms): 23 s on one H100."]}